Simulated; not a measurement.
{"formula": "Sc6Pd5Sb", "space_group": "Cmmm", "property": "relaxed structure and formation energy", "method": {"name": "r²SCAN", "program": "dft", "known_error": "On alloys and other crystals with few anions or none in our tests, it missed measured formation enthalpies by 0.05 eV per atom and volumes by 1.5% on average. Its competing phases and elements may have used any of our builds. Put on one zero, their energies agreed within 0.13 meV per atom in nine of ten, but about one magnetic run in fifty ended in another state."}, "notes": ["A learned potential took the relaxation's first steps, and DFT finished it. No distortion of lower symmetry was looked for, except any that an order of spins or orbitals brings, so the crystal may be unstable against one.", "The values with spin–orbit coupling rest on a further run, with no atom moved. All the others leave it out.", "The hull is built from a list of measured and predicted phases of these elements, in the same method. Most of those were relaxed by a learned potential and then loosely by DFT, which in a few left the potential's cell as it was.", "In our tests the cohesive energies of 22 transition metals missed by 0.4 eV per atom on average, and a compound carries its elements' errors in proportion.", "The states at the Fermi level are averaged over about 0.1 eV.", "A label such as Sc1 counts that element's sites, in the structure's order.", "The formation energy is relative to hcp Sc (ferromagnetic in r²SCAN, unlike the real metal; the moments lower that metal by about 40 meV per Sc atom), fcc Pd (ferromagnetic in r²SCAN, unlike the real metal; the moments lower that metal by about 10 meV per Pd atom) and rhombohedral Sb.", "Our list of phases has no other structure of this formula, so none was compared."], "structure": {"cell": {"a": 4.718, "b": 14.282, "c": 6.666}, "sites": [["Sc", "4k", 0, 0, 0.238], ["Sc", "8n", 0, 0.3278, 0.2428], ["Pd", "2b", 0.5, 0, 0], ["Pd", "4i", 0, 0.1613, 0], ["Pd", "4j", 0, 0.1736, 0.5], ["Sb", "2c", 0.5, 0, 0.5]], "relaxed_in": "r²SCAN", "before_relaxation": {"source": "a calculated one from the Alexandria database", "space_group": "Cmmm", "cell": {"a": 4.769, "b": 14.365, "c": 6.637}, "sites": [["Sc", "4k", 0, 0, 0.2387], ["Sc", "8n", 0, 0.3281, 0.2438], ["Pd", "2b", 0.5, 0, 0], ["Pd", "4i", 0, 0.1636, 0], ["Pd", "4j", 0, 0.1696, 0.5], ["Sb", "2c", 0.5, 0, 0.5]]}}, "values": {"formation_energy_eV_per_atom": -0.887, "energy_above_hull_meV_per_atom": 57, "cohesive_energy_eV_per_atom": 4.82, "band_gap_eV": 0.0, "states_at_fermi_level_per_eV_per_atom": 0.45, "unenhanced_sommerfeld_coefficient_mJ_per_K2_per_mol_of_atoms": 1.06, "density_g_per_cm3": 6.83, "volume_Å3_per_atom": 18.72, "magnetic_order": "none", "formation_energy_with_spin_orbit_eV_per_atom": -0.884, "band_gap_with_spin_orbit_eV": 0.0, "states_at_fermi_level_with_spin_orbit_per_eV_per_atom": 0.45, "dimensions_of_bonding": 3, "is_polar": false, "nearest_neighbours_Å": {"Sc–Pd": 2.79, "Sc–Sb": 2.94}, "neighbours": {"Sc1": "6 Pd (2 at 2.80, 2 at 2.84 and 2 at 3.03 Å), 2 Sb at 2.94 Å and 6 Sc (1 at 3.17, 4 at 3.41 and 1 at 3.49 Å)", "Sc2": "7 Pd at 2.79 to 2.94 Å, 1 Sb at 3.00 Å and 6 Sc (3 at 3.24, 2 at 3.41 and 1 at 3.43 Å)", "Pd1": "8 Sc (4 at 2.84 and 4 at 2.94 Å), 4 Pd at 3.30 Å and 2 Sb at 3.33 Å", "Pd2": "8 Sc (2 at 2.80, 4 at 2.86 and 2 at 2.88 Å) and 4 Pd (2 at 3.30 and 2 at 3.34 Å)", "Pd3": "8 Sc (2 at 2.79, 4 at 2.92 and 2 at 3.03 Å), 4 Pd (2 at 3.21 and 2 at 3.34 Å) and 2 Sb at 3.42 Å", "Sb": "8 Sc (4 at 2.94 and 4 at 3.00 Å) and 6 Pd (2 at 3.33 and 4 at 3.42 Å)"}, "lowest_mixture_of_other_formulas": [{"formula": "ScPd", "space_group": "Pm-3m", "share_of_atoms": 0.833, "formation_energy_eV_per_atom": -0.908, "structure_is_from": "the Materials Project"}, {"formula": "ScSb", "space_group": "Fm-3m", "share_of_atoms": 0.167, "formation_energy_eV_per_atom": -1.121, "structure_is_from": "the Materials Project"}], "energy_above_that_mixture_meV_per_atom": 57}, "notes_on_the_results": {"notes": ["No lower state came from starting with parallel spins."]}, "run_times": {"relaxation_and_ground_state": ["The learned potential PET-MAD, first guess at the structure, which DFT may not use (12 atoms): 8 s on 4 vCPUs (AMD EPYC).", "r²SCAN single point, 5 runs (12 atoms): from 12 s (48 k-points, spin-polarised) to 40 s (144 k-points, spin-polarised, light settings) on 4 vCPUs (Intel Xeon), summing to 1.9 min.", "r²SCAN relaxation, 2 runs (12 atoms): 11 s (162 k-points, 5 steps) and 20 s (384 k-points, 4 steps) on 16 vCPUs.", "r²SCAN single point with band energies (12 atoms, 192 k-points, bands at 190 k-points): 12 s on 16 vCPUs (Intel Xeon).", "r²SCAN single point with density of states (12 atoms, 72 k-points, 576-point k-mesh for the density of states): 12 s on 16 vCPUs (Intel Xeon).", "r²SCAN+SOC single point with density of states (12 atoms, 72 k-points, 576-point k-mesh for the density of states): 31 s on 16 vCPUs (Intel Xeon).", "Together these used 31 vCPU-minutes."]}}